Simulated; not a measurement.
{"formula": "CaRu2O6", "space_group": "Pnma", "property": "lattice thermal conductivity", "of": {"temperature_K": 300}, "method": {"name": "the phonons' Boltzmann equation with three-phonon, four-phonon and isotope scattering but none by spins, and wave-like tunnelling between branches, on forces from r²SCAN", "program": "The DFT code, phono3py 4.13 and FourPhonon 1.3, with our own scripts for the force constants", "known_error": "In our test of r²SCAN near 300 K on 44 crystals that are bonded in three dimensions, it lay typically 13% above single crystals' measured values and 50% above polycrystals', and one in ten was off by a factor of 2. None of those was a metal or a magnet, or held hydrogen."}, "notes": ["The crystal is taken as perfectly ordered, and any mixing of its elements on one kind of site, as in a solid solution, would usually lower the conductivity, and greatly if their masses differ widely.", "The conductivity is a mean over directions, for the perfect lattice as it is at 0 K, whether or not that survives to this temperature.", "The force constants were fitted to the forces in 40 randomly displaced supercells, with Born charges found by perturbation theory with PBEsol+U, on the crystal as relaxed in that, with a U of 3.5 eV on Ru.", "The forces are those of the antiferromagnetic state that was calculated, at 0 K. Heat that the spins carry is left out, and so is their scattering of phonons. That scattering would lower the lattice's part, above all where the spins are disordered. In our test at 300 K, MnF₂, MnO and MnTe, and NiO and Fe₂O₃ with a U, came out at 0.7 to 1.4 times their measured conductivities, but Cr₂O₃ at 3.4 times.", "The strongest bonds set the cubic forces' share, which says little of a loosely held atom.", "The carriers' medians are weighted by the heat that each mode carries, and that of the free path needn't be the product of the other two. These medians follow whichever modes still carry the heat, so more scattering can raise them.", "Branches are counted from the lowest at each wavevector.", "The phonons' mesh has 135 wavevectors, and a listed mode's share of the heat is that of all its equivalent wavevectors together. The modes nearest Γ also stand for the longer waves that the mesh misses, so their shares, and those of the lowest frequencies, depend on the mesh.", "Tunnelling between branches is in the conductivity, and is left out of the shares of the heat and of the medians.", "An element's sites are numbered in the order in which the structure lists them.", "The heat capacity and the diffusivity too are the vibrations' alone.", "Wavevectors q are in the reciprocal axes of the conventional cell.", "The remaining notes are on the crystal's structure and ground state.", "r²SCAN can choose the wrong magnetic order, or give one to a crystal that really has none."], "caution": "The crystal's structure or ground state is in some doubt; see the notes after the results.", "structure": {"cell": {"a": 10.782, "b": 7.309, "c": 5.294}, "sites": [["Ca", "4c", 0.0456, 0.25, 0.0452], ["Ru", "8d", 0.1394, 0.501, 0.5589], ["O", "4c", 0.1446, 0.25, 0.4457], ["O", "4c", 0.3744, 0.25, 0.1733], ["O", "8d", 0.0231, 0.5418, 0.2742], ["O", "8d", 0.2177, 0.0627, 0.8676]], "relaxed_in": "r²SCAN", "starting_structure": "a guess, made by putting other elements into another crystal's structure, and relaxing or resizing it with learned potentials"}, "values": {"conductivity_W_per_m_K": 7.3, "conductivity_by_axis_W_per_m_K": {"a": 6.1, "b": 9.5, "c": 6.3}, "isotopically_pure_conductivity_W_per_m_K": 7.5, "conductivity_in_100_nm_grains_W_per_m_K": 5.1, "conductivity_by_axis_within_one_100_nm_grain_W_per_m_K": {"a": 4.2, "b": 6.9, "c": 4.1}, "frequency_below_which_heat_is_carried_in_100_nm_grains_cm-1": {"50%": 93, "90%": 255}, "percent_of_heat_by_the_lowest_three_branches_in_100_nm_grains": 53, "lattice_thermal_diffusivity_mm2_per_s": 2.7, "isochoric_heat_capacity_MJ_per_m3_K": 2.72, "heat_carriers": {"median_free_path_nm": 33, "median_speed_km_per_s": 3.4, "median_lifetime_ps": 8.9, "percent_of_heat_capacity_that_carries_half_the_heat": 0.95}, "frequency_below_which_heat_is_carried_cm-1": {"50%": 80, "90%": 206}, "percent_of_heat_by_frequency_cm-1": {"0 to 50": 26, "50 to 100": 42, "100 to 150": 16, "150 to 200": 5, "200 to 250": 4, "250 to 300": 2, "300 to 350": 1, "over 350": 4}, "percent_of_heat_by_branch": {"1": 25, "2": 23, "3": 16, "4": 7, "5": 4, "6": 2, "7 to 108": 22}, "modes_that_carry_the_most_heat": [{"branch": 3, "at": "q = (0, 1/5, 0)", "equivalent_wavevectors": 2, "frequency_cm-1": 74, "speed_km_per_s": 7.8, "lifetime_ps": 14, "percent_of_heat": 3.7}, {"branch": 2, "at": "q = (1/3, 0, 1/9)", "equivalent_wavevectors": 4, "frequency_cm-1": 45, "speed_km_per_s": 3.7, "lifetime_ps": 31, "percent_of_heat": 3.3}, {"branch": 3, "at": "q = (0, 0, 1/9)", "equivalent_wavevectors": 2, "frequency_cm-1": 45, "speed_km_per_s": 6.3, "lifetime_ps": 30, "percent_of_heat": 3.3}, {"branch": 1, "at": "q = (1/3, 1/5, 1/9)", "equivalent_wavevectors": 8, "frequency_cm-1": 55, "speed_km_per_s": 3.7, "lifetime_ps": 18, "percent_of_heat": 3.1}, {"branch": 2, "at": "q = (0, 1/5, 1/9)", "equivalent_wavevectors": 4, "frequency_cm-1": 49, "speed_km_per_s": 4.2, "lifetime_ps": 26, "percent_of_heat": 2.9}, {"branch": 3, "at": "q = (0, 1/5, 1/9)", "equivalent_wavevectors": 4, "frequency_cm-1": 81, "speed_km_per_s": 7.0, "lifetime_ps": 9.0, "percent_of_heat": 2.9}, {"branch": 1, "at": "q = (0, 1/5, 1/9)", "equivalent_wavevectors": 4, "frequency_cm-1": 44, "speed_km_per_s": 3.7, "lifetime_ps": 27, "percent_of_heat": 2.5}, {"branch": 2, "at": "q = (1/3, 1/5, 1/9)", "equivalent_wavevectors": 8, "frequency_cm-1": 72, "speed_km_per_s": 4.3, "lifetime_ps": 10, "percent_of_heat": 2.5}], "heat_capacity_weighted_anharmonic_linewidth_percent_of_frequency": 1.4, "cubic_forces_at_classical_thermal_displacements_percent_of_harmonic": 16, "four_phonon_percent_of_heat_carrying_phonons_scattering": 3, "tunnelling_percent_of_conductivity": 7}, "ground_state": {"method": "r²SCAN", "program": "dft", "energy_above_hull_meV_per_atom": 0, "magnetic_order": "antiferromagnetic"}, "notes_on_the_results": {"notes": ["The conductivity would be 3% higher without four-phonon scattering, and unchanged in the relaxation-time approximation.", "Our own correction for the longest sound waves, which phono3py's mesh samples poorly, gives 15% of the conductivity.", "The grains' walls are taken to scatter every phonon. The conductivity in grains includes 0.53 W/(m K) of tunnelling, which was calculated again with the walls' scattering added to the modes' widths. The values by axis within one grain include tunnelling.", "Tunnelling isn't calculated again for the mean values without four-phonon scattering and with one isotope of each element, but is held at 0.52 W/(m K).", "By the fitted force constants, the lowest optical mode at Γ is 89 cm⁻¹, moving the atoms mostly along b, with 70% of its kinetic energy on Ru, 17% on O (10% on O3) and 13% on Ca; and the lowest mode of the waves that double the cell, at q = (1/2, 0, 0), is 50 cm⁻¹, moving the atoms mostly along b, with 64% of its kinetic energy on Ru, 25% on O and 11% on Ca. A mode can be low because its atoms are heavy, so these shares needn't show which atom is held most loosely.", "A separate calculation of its harmonic spectrum, by frozen waves, found no imaginary mode at its own wavevectors.", "The remaining notes are on the crystal's structure and ground state.", "Without a U, the gap in r²SCAN of a compound with moments on an open d shell can be several times too narrow.", "The ground state leaves out spin–orbit coupling, which is strong on Ru, and can change or remove the moments, and with them the order and any gap."]}, "run_times": {"this_property": ["Drawing of randomly displaced supercells: 3 s on 4 vCPUs (AMD EPYC).", "r²SCAN single point, 42 runs (spin-polarised): from 77 s (108 atoms, 12 k-points) to 6.1 min (180 atoms, 16 k-points) on 16 vCPUs, summing to 2.4 h.", "r²SCAN single point, 2 runs (180 atoms, 40 k-points, spin-polarised): 7.1 to 7.6 min each on 32 vCPUs (AMD EPYC).", "PBEsol+U single point, 6 runs (36 atoms, 36 k-points, spin-polarised): 50 to 80 s each on 4 vCPUs (AMD EPYC), summing to 6.6 min.", "PBEsol+U single point, 2 runs (36 atoms, spin-polarised): 33 s (96 k-points) and 40 s (108 k-points) on 16 vCPUs (AMD EPYC).", "PBEsol+U search for the lowest filling of the orbitals (36 atoms, 8 k-points, spin-polarised, light settings): 36 s on 4 vCPUs (AMD EPYC).", "PBEsol+U relaxation (36 atoms, 48 k-points, spin-polarised, 5 steps): 42 s on 16 vCPUs (Intel Xeon).", "PBEsol+U single point with band energies, 2 runs (36 atoms, 108 k-points, spin-polarised): 41 s (bands at 4 k-points) and 92 s (bands at 84 k-points) on 16 vCPUs (AMD EPYC).", "PBEsol+U DFPT permittivity and Born charges with their ground state (36 atoms, 108 k-points, further k-points of its own for the field's response, spin-polarised): 6.6 min on 16 vCPUs (AMD EPYC).", "phono3py and FourPhonon, phonon Boltzmann transport with three-phonon scattering and randomly sampled four-phonon processes, after a fit of force constants to given forces (36 atoms, 135 three-phonon q-points): 7.9 min on 16 vCPUs (AMD EPYC).", "Together these used 52 vCPU-hours."]}}